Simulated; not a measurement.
{"title": "SiH₃CH₃(g) → SiH₂CH₃* + H*, at the two atoms of one dimer (bare Ge and bare Ge) on otherwise H-covered Ge(001)-2×1", "sort": "dissociative adsorption", "process": "epitaxy on Ge from the vapour, or its doping, pretreatment or contamination", "equation": "SiH₃CH₃(g) → SiH₂CH₃* + H*", "surface": "H-covered Ge(001)-2×1: rows of dimers, eight to a cell. Each dangling bond bears H, except at the reacting site. The site is the two atoms of one dimer (Ge and Ge), which are bare. What it costs to uncover a site isn't counted. In the equation, * marks a group on the surface.", "molecules": ["methylsilane"], "series": [{"series": "dissociative adsorption, as the crystal changes (reaction: SiH₃CH₃(g) → SiH₂CH₃* + H*; face: (001)-2×1; cover of the other sites: H; site: the two atoms of one dimer)", "what_changes": "the crystal", "here": "Ge, at the two atoms of one dimer (bare Ge and bare Ge)"}, {"series": "dissociative adsorption, as the reaction changes (crystal: Ge; face: (001)-2×1; cover of the other sites: H; at the two atoms of one dimer (bare Ge and bare Ge))", "what_changes": "the reaction", "here": "SiH₃CH₃(g) → SiH₂CH₃* + H*"}, {"series": "dissociative adsorption, as the cover of the other sites changes (reaction: SiH₃CH₃(g) → SiH₂CH₃* + H*; crystal: Ge; face: (001)-2×1; at the two atoms of one dimer (bare Ge and bare Ge))", "what_changes": "the cover of the other sites", "here": "H"}, {"series": "dissociative adsorption, as the face changes (reaction: SiH₃CH₃(g) → SiH₂CH₃* + H*; crystal: Ge; cover of the other sites: H)", "what_changes": "the face", "here": "(001)-2×1, at the two atoms of one dimer (bare Ge and bare Ge)"}, {"series": "dissociative adsorption, as the site's atoms change (reaction: SiH₃CH₃(g) → SiH₂CH₃* + H*; crystal: Ge; face: (001)-2×1; cover of the other sites: H; site: the two atoms of one dimer)", "what_changes": "the site's atoms", "here": "at the two atoms of one dimer (bare Ge and bare Ge)"}], "method": {"slab": "The slab has 7 atomic layers, and was built at the bulk's r²SCAN+rVV10 lattice constants. Its lowest two layers are held, as is the underside's ending of H. The top's reconstruction and cover were chosen, and weren't tested against others. For this record DFT relaxed all but the 64 held atoms of the slab's 158 (Ge₁₁₂H₄₆), in a periodic cell of 16.00 by 16.00 Å at 90° (2.56 nm²) that is 27.5 Å high.", "dft": "Plane-wave PAW DFT in our DFT code, with a cutoff of 510 eV (around which the plane waves fade out), the single k-point (0.25, 0.25), Gaussian smearing of 0.02 eV and a dipole correction. Each gas is one molecule in a box, at the same cutoff. Structures were converged on r²SCAN+rVV10's own forces, to 0.03 eV/Å unless a doubt says otherwise, by our optimiser, in which a learned potential only chooses the next point. Each energy is then a single point with a search for lower electronic states, magnetic ones included. The values in HSE06-D3(BJ), rev-vdW-DF2 and RPBE are such single points on r²SCAN+rVV10's structures, and not those methods' own minima or saddles. RPBE has no dispersion term, so can put a state that dispersion binds, as it does a large adsorbed molecule, far too high.", "search": "Paths were searched with the potential PET-MAD (PET-MAD-S 1.6, learned from r²SCAN without spin), with D3(BJ) added. From 2 choices of reacting atoms it relaxed 110 poses with the bonds half made, tried to climb from 19 of them to saddles, and drove the bonds from 10 other starts, and found 4 paths, repeats included. 4 of the lowest paths were then tried in DFT. The record gives one that runs downhill from the gas if there is one, and otherwise the lowest, preferring those without side reactions. Each saddle has a negative curvature in DFT, and was followed down on both sides. A lower path, or another reaction altogether, may exist. Any barrier between the gas and the path's start wasn't searched for in DFT.", "clusters": "A value “on a cluster” is the slab's in HSE06-D3(BJ), plus the named method's less HSE06-D3(BJ)'s on CH18Ge9Si, which is cut from each structure around the reacting atoms, with H on its 12 cut bonds. A gas is its own cluster. Those runs are our DFT code's, all-electron and scalar-relativistic, with the functionals in x2c-TZVPPall with added diffuse functions, and with no counterpoise correction. Whatever the cluster leaves out, such as most of a molecule's binding by dispersion, stays the hybrid's. As a test of the cut, the change from r²SCAN+rVV10 to HSE06-D3(BJ) in the barrier differs by 0.06 eV between cluster and slab, or 10% of that value.", "zero_point_terms": "They are harmonic, from the vibrations of 14 atoms at and around the reacting bonds, with all the others held. Each is for r²SCAN+rVV10's own states, and needn't suit a method whose value is between others.", "warnings": "The optimiser's points go through the program's interface for dynamics, which can warn of a trajectory's energy whenever the search jumps to an unrelated structure. A real change of electronic state at a given structure shows against its single point, and is then listed as a doubt."}, "known_errors": ["This sort of step missed our check against measurements. Against 3 measured activation energies of hydrides' and HCl's sticking on Si(001) and Ge(001), with zero-point terms added and the lowest of our mechanisms for each, r²SCAN+rVV10 was off by 0.33 eV on average (98% of their mean size), and too low in each. On the same structures the error was 0.26 eV (77%) in HSE06-D3(BJ), 0.21 eV (62%) in rev-vdW-DF2, 0.19 eV (57%) in RPBE. An apparent activation energy of sticking is only a rough measure of the saddle's energy from the gas.", "In 94 random steps of this kind, a second search with two to four times the tries found a path more than 0.1 eV lower, or one with no barrier, in 6, where barriers averaged 1.0 eV. Six slower ones hadn't ended, and neither search can find a mechanism that wasn't among its routes.", "On our structures, mostly of non-metals, VASP's single points repeated 133 of r²SCAN+rVV10's barriers to 0.008 eV on average (1% of their mean size), and 159 reaction energies to 0.012 eV (1%). A finer k-mesh moved such values by under 0.01 eV on average (under 1%), and by 0.17 eV at most.", "Energies are electronic ones, extrapolated to no smearing, with no zero-point, thermal or entropy terms and no spin–orbit coupling. They hold for this slab and coverage, and the slab's size wasn't varied for this case."], "reacting_bonds": {"site_and_mechanism": "SiH₂CH₃ goes to a surface Ge atom and H to the other", "bonds_to_form": ["Si159–Ge11", "H164–Ge12"], "bonds_to_break": ["Si159–H164"]}, "outcome": "One saddle was found on the path.", "values": [{"quantity": "barrier", "definition": "The energy of the saddle less that of the adsorbed complex. The path itself starts 0.05 eV above the latter, and no barrier between those two was calculated.", "eV": {"r²SCAN+rVV10": 0.57, "HSE06-D3(BJ)": 0.65, "rev-vdW-DF2": 0.72, "RPBE": 0.57, "ωB97M-V on a cluster": 0.8}, "agreement": "The slab's 3 methods with dispersion span 0.15 eV, or 26% of r²SCAN+rVV10's value.", "zero_point_term_to_add_eV": {"r²SCAN+rVV10": -0.04}}, {"quantity": "saddle's energy from the gas", "definition": "The energy of the saddle less that of the reactants apart. It's negative where the saddle lies below the gas's level.", "eV": {"r²SCAN+rVV10": 0.08, "HSE06-D3(BJ)": 0.04, "rev-vdW-DF2": 0.28, "RPBE": 0.74, "ωB97M-V on a cluster": 0.23}, "agreement": "The slab's 3 methods with dispersion agree on the sign, and span 0.24 eV. RPBE, without dispersion, has the same sign as r²SCAN+rVV10.", "zero_point_term_to_add_eV": {"r²SCAN+rVV10": -0.02}}, {"quantity": "reverse barrier", "definition": "The energy of the saddle less that of the path's end.", "eV": {"r²SCAN+rVV10": 1.82, "HSE06-D3(BJ)": 1.89, "rev-vdW-DF2": 1.63, "RPBE": 1.67, "ωB97M-V on a cluster": 2.05}, "agreement": "The slab's 3 methods with dispersion span 0.26 eV, or 14% of r²SCAN+rVV10's value.", "zero_point_term_to_add_eV": {"r²SCAN+rVV10": -0.05}}, {"quantity": "largest rise", "definition": "Each method's own largest rise from one state to a later one, between the reactants and the products, among the states that it calculated. In r²SCAN+rVV10 it's from the adsorbed complex to the saddle.", "eV": {"r²SCAN+rVV10": 0.57, "HSE06-D3(BJ)": 0.65, "rev-vdW-DF2": 0.72, "RPBE": 0.74, "ωB97M-V on a cluster": 0.8}, "agreement": "The slab's 3 methods with dispersion span 0.15 eV, or 26% of r²SCAN+rVV10's value.", "zero_point_term_to_add_eV": {"r²SCAN+rVV10": -0.04}}, {"quantity": "adsorption energy", "definition": "The energy of the adsorbed complex less that of the reactants apart. It's negative where the gas binds, before it reacts. Only places near the reacting sites were searched.", "eV": {"r²SCAN+rVV10": -0.49, "HSE06-D3(BJ)": -0.6, "rev-vdW-DF2": -0.44, "RPBE": 0.17, "ωB97M-V on a cluster": -0.57}, "agreement": "The slab's 3 methods with dispersion agree on the sign, and span 0.16 eV, or 33% of r²SCAN+rVV10's value. RPBE, without dispersion, has the opposite sign to r²SCAN+rVV10.", "zero_point_term_to_add_eV": {"r²SCAN+rVV10": 0.02}}, {"quantity": "reaction energy", "definition": "The energy of the path's end less that of the reactants apart. It's negative where the step releases energy. The product is the minimum in which this path ends, and may not be the lowest.", "eV": {"r²SCAN+rVV10": -1.74, "HSE06-D3(BJ)": -1.85, "rev-vdW-DF2": -1.35, "RPBE": -0.93, "ωB97M-V on a cluster": -1.82}, "agreement": "The slab's 3 methods with dispersion agree on the sign, and span 0.50 eV, or 29% of r²SCAN+rVV10's value. RPBE, without dispersion, has the same sign as r²SCAN+rVV10.", "zero_point_term_to_add_eV": {"r²SCAN+rVV10": 0.03}}], "rate_constants": {"about": "log₁₀ of rates in s⁻¹ over one saddle at one site, by harmonic transition-state theory. Each takes its method's energies, and r²SCAN+rVV10's quantum vibrations of the atoms that the zero-point terms cover, with those under 50 cm⁻¹ raised to that. The spread is that of the methods with dispersion. It isn't the whole error, since tunnelling, other paths, anharmonic motion and the other atoms' entropy are left out. None is given where a barrier is too low for the theory, or from a molecule that the method binds by under 3kT. They haven't been checked against measurements, and aren't rates of growth or etching.", "tables": [{"of": "From the gas over the saddle. It's for a free site and an ideal gas at 1 Torr, and holds while adsorbed molecules mostly desorb again. None is given where they would mostly fill the site.", "rates": [{"celsius": 300, "log10_per_second": {"r²SCAN+rVV10": 0.8, "HSE06-D3(BJ)": 1.1, "rev-vdW-DF2": -1.0, "RPBE": -5.0, "ωB97M-V on a cluster": -0.5}, "spread_in_decades": 2.1}, {"celsius": 400, "log10_per_second": {"r²SCAN+rVV10": 1.0, "HSE06-D3(BJ)": 1.3, "rev-vdW-DF2": -0.5, "RPBE": -3.9, "ωB97M-V on a cluster": -0.2}, "spread_in_decades": 1.8}, {"celsius": 500, "log10_per_second": {"r²SCAN+rVV10": 1.1, "HSE06-D3(BJ)": 1.4, "rev-vdW-DF2": -0.2, "RPBE": -3.2, "ωB97M-V on a cluster": 0.1}, "spread_in_decades": 1.6}]}, {"of": "From the adsorbed complex over the saddle. The molecule can desorb instead, so this doesn't rank gases by how readily they react.", "rates": [{"celsius": 300, "log10_per_second": {"r²SCAN+rVV10": 7.6, "HSE06-D3(BJ)": 7.0, "rev-vdW-DF2": 6.3, "RPBE": null, "ωB97M-V on a cluster": 5.6}, "spread_in_decades": 2.0}, {"celsius": 400, "log10_per_second": {"r²SCAN+rVV10": 8.3, "HSE06-D3(BJ)": 7.8, "rev-vdW-DF2": 7.2, "RPBE": null, "ωB97M-V on a cluster": 6.6}, "spread_in_decades": 1.7}, {"celsius": 500, "log10_per_second": {"r²SCAN+rVV10": 8.9, "HSE06-D3(BJ)": 8.4, "rev-vdW-DF2": 7.9, "RPBE": null, "ωB97M-V on a cluster": 7.4}, "spread_in_decades": 1.5}]}, {"of": "Backwards from the path's end over the saddle.", "rates": [{"celsius": 300, "log10_per_second": {"r²SCAN+rVV10": -2.8, "HSE06-D3(BJ)": -3.4, "rev-vdW-DF2": -1.1, "RPBE": -1.5, "ωB97M-V on a cluster": -4.8}, "spread_in_decades": 3.7}, {"celsius": 400, "log10_per_second": {"r²SCAN+rVV10": -0.5, "HSE06-D3(BJ)": -1.0, "rev-vdW-DF2": 1.0, "RPBE": 0.7, "ωB97M-V on a cluster": -2.2}, "spread_in_decades": 3.2}, {"celsius": 500, "log10_per_second": {"r²SCAN+rVV10": 1.3, "HSE06-D3(BJ)": 0.8, "rev-vdW-DF2": 2.5, "RPBE": 2.3, "ωB97M-V on a cluster": -0.2}, "spread_in_decades": 2.7}]}]}, "notes": ["The first path began above the adsorbed complex, and had its top at +0.15 eV from the reactants apart in r²SCAN+rVV10. So the potential also drove the step's bonds from that complex, and DFT tried the lowest of those paths. This record gives the second path. The first's last energy is -1.75 eV.", "HSE06-D3(BJ)'s values, and those on a cluster that build on them, are less sure, since the program warned of the adsorbed complex (dispersion reference change)."], "states": {"about": "All of these are r²SCAN+rVV10's, unless a key names another method. An atom's number is its place in the cell, and a bonded neighbour is any atom within about 1.3 times the sum of the covalent radii, which at a saddle can be a mere contact. Energies count from the surface before the step, with any arriving gas far away. An imaginary wavenumber is from DFT's curvature along a direction that the optimiser's model gave, so its size is a lower limit. Stiff vibrations are the harmonic ones above 1300 cm⁻¹, of the atoms around the reacting bonds alone. Bader's charges are left out where their basins were doubtful, and on a slab with covalent bonds between like atoms, where their signs can mislead. Löwdin's are on another scale, and are too positive by the electrons that their orbitals miss, as their mean shows. A slab's gap and edges are those of the whole thin slab at its k-points, surface states and underside included, so they aren't the material's own. Those points omit Γ, so they can overstate even the slab's gap, and serve only to compare states. Where a molecule has no bound empty level, its LUMO is a state of its box. The dipole is the whole cell's, and is positive where its positive end is on top.", "in_order": [{"state": "the surface before the step", "is": "a minimum", "bonded_neighbours_Å": {"Ge11": "Ge23 2.43, Ge27 2.44, Ge12 2.50", "Ge12": "Ge11 2.50, Ge28 2.52, Ge24 2.52"}, "loewdin_charges_e": {"Ge11": 0.21, "Ge12": -0.1, "mean of all atoms": 0.03}, "gap_eV": {"r²SCAN+rVV10": 1.12, "HSE06-D3(BJ)": 1.5}, "band_edges_from_the_vacuum_eV": {"r²SCAN+rVV10": {"highest_filled": -5.08, "lowest_empty": -3.97}, "HSE06-D3(BJ)": {"highest_filled": -5.24, "lowest_empty": -3.74}}, "dipole_e_Å": 0.15}, {"state": "the arriving gas", "is": "a molecule of SiCH₆", "lengths_Å": {"Si159–H164": 1.48}, "stiff_vibrations_per_cm": [1457, 1458, 2216, 2217, 2221, 3039, 3117, 3118], "bonded_neighbours_Å": {"Si159": "H166 1.48, H165 1.48, H164 1.48, C160 1.87", "H164": "Si159 1.48"}, "loewdin_charges_e": {"Si159": 0.74, "H164": -0.1, "mean of all atoms": 0.04}, "homo_lumo_gap_eV": {"r²SCAN+rVV10": 8.06, "HSE06-D3(BJ)": 8.33}}, {"state": "the adsorbed complex", "is": "a minimum off the path, the lowest that was found with the gas whole, which may lie at another site", "energy_eV": -0.49, "lengths_Å": {"Si159–H164": 1.48, "H166–Ge11": 1.95, "Si159–Ge11": 3.26}, "stiff_vibrations_per_cm": [1438, 1440, 1883, 2228, 2242, 3026, 3104, 3116], "bonded_neighbours_Å": {"Ge11": "H166 1.95, Ge23 2.45, Ge27 2.46, Ge12 2.55", "Si159": "H165 1.48, H164 1.48, H166 1.54, C160 1.85", "H164": "Si159 1.48", "H166": "Si159 1.54, Ge11 1.95"}, "loewdin_charges_e": {"Ge11": 0.2, "Si159": 0.82, "H164": -0.07, "H166": -0.1, "mean of all atoms": 0.03}, "gap_eV": {"r²SCAN+rVV10": 1.52, "HSE06-D3(BJ)": 1.91}, "dipole_e_Å": 0.44, "other_bonds_since_the_reactants": "Ge11–H166 formed"}, {"state": "the path's start", "is": "a minimum", "energy_eV": -0.43, "lengths_Å": {"Si159–Ge11": 3.91, "H164–Ge12": 1.94, "Si159–H164": 1.54}}, {"state": "the saddle", "is": "a saddle", "energy_eV": 0.08, "lengths_Å": {"Si159–Ge11": 2.79, "H164–Ge12": 1.66, "Si159–H164": 1.78}, "angles_deg": {"H164–Si159–Ge11": 79, "Si159–H164–Ge12": 121}, "imaginary_wavenumber_per_cm": 227, "stiff_vibrations_per_cm": [1438, 1448, 1616, 2109, 2197, 3020, 3097, 3131], "bonded_neighbours_Å": {"Ge11": "Ge23 2.48, Ge27 2.49, Ge12 2.51, Si159 2.79", "Ge12": "H164 1.66, Ge24 2.45, Ge28 2.45, Ge11 2.51", "Si159": "H165 1.48, H166 1.50, H164 1.78, C160 1.86, Ge11 2.79", "H164": "Ge12 1.66, Si159 1.78"}, "loewdin_charges_e": {"Ge11": -0.17, "Ge12": 0.14, "Si159": 0.78, "H164": -0.05, "mean of all atoms": 0.03}, "gap_eV": {"r²SCAN+rVV10": 1.69, "HSE06-D3(BJ)": 2.07}, "dipole_e_Å": 0.38}, {"state": "the path's end", "is": "a minimum", "energy_eV": -1.74, "lengths_Å": {"Si159–Ge11": 2.38, "H164–Ge12": 1.54, "Si159–H164": 4.04}, "stiff_vibrations_per_cm": [1448, 1450, 2042, 2181, 2189, 3030, 3110, 3115], "bonded_neighbours_Å": {"Ge11": "Si159 2.38, Ge23 2.45, Ge27 2.46, Ge12 2.50", "Ge12": "H164 1.54, Ge28 2.45, Ge24 2.45, Ge11 2.50", "Si159": "H166 1.49, H165 1.49, C160 1.87, Ge11 2.38", "H164": "Ge12 1.54"}, "loewdin_charges_e": {"Ge11": -0.04, "Ge12": 0.1, "Si159": 0.63, "H164": -0.02, "mean of all atoms": 0.03}, "gap_eV": {"r²SCAN+rVV10": 1.77, "HSE06-D3(BJ)": 2.17}, "dipole_e_Å": 0.33}]}, "structures": {"about": "Positions in Å of the reacting groups and the atoms that hold them, with the vacuum along +z. The slab is periodic in its plane, so two bonded atoms may be printed a cell apart. The minima and saddles are r²SCAN+rVV10's.", "the path's start": "Ge11 8.52 7.99 15.75; Ge12 10.97 8.00 15.05; Ge23 8.12 6.11 14.13; Ge24 11.89 5.96 14.05; Ge27 8.12 9.89 14.13; Ge28 11.90 10.04 14.05; Si159 11.59 7.85 18.16; C160 10.73 9.38 18.75; H161 11.36 10.26 18.62; H162 10.48 9.28 19.81; H163 9.80 9.53 18.20; H164 12.00 8.03 16.69; H165 10.77 6.62 18.21; H166 12.90 7.63 18.84", "the saddle": "Ge11 8.62 8.00 15.58; Ge12 11.08 7.99 15.11; Ge23 8.11 6.06 14.11; Ge24 11.90 5.94 14.05; Ge27 8.11 9.94 14.11; Ge28 11.90 10.06 14.06; Si159 10.09 7.86 17.94; C160 9.33 9.43 18.59; H161 9.77 10.29 18.08; H162 9.54 9.53 19.66; H163 8.26 9.46 18.41; H164 11.40 7.98 16.74; H165 9.40 6.56 18.15; H166 11.35 7.69 18.73", "the path's end": "Ge11 8.73 7.99 15.37; Ge12 11.23 8.00 15.34; Ge23 8.13 6.01 14.05; Ge24 11.88 6.00 14.07; Ge27 8.11 9.99 14.09; Ge28 11.88 10.00 14.08; Si159 7.82 7.77 17.56; C160 7.66 9.41 18.46; H161 8.62 9.93 18.49; H162 7.32 9.25 19.48; H163 6.95 10.06 17.96; H164 11.78 8.00 16.78; H165 6.49 7.13 17.42; H166 8.70 6.84 18.32"}, "run_times": ["relaxations with the learned potential PET-MAD and D3(BJ) (158 atoms): 27 s on 8 vCPUs (Intel Xeon).", "search for the step's paths with the learned potential PET-MAD and D3(BJ) (166 atoms): 4,695 s on 16 vCPUs (AMD EPYC).", "r²SCAN+rVV10 relaxation in our DFT code, with the learned potential PET-MAD choosing the steps, 4 runs (158 to 166 atoms): 108 to 768 s each on 16 vCPUs (AMD EPYC).", "r²SCAN+rVV10 single point in our DFT code, with a search for lower electronic states, 10 runs (158 to 166 atoms): 316 to 622 s each on 16 vCPUs (AMD EPYC, AMD EPYC 9755, Intel Xeon).", "r²SCAN+rVV10 relaxation of a molecule in our DFT code, with the learned potential PET-MAD choosing the steps (8 atoms): 19 s on 8 vCPUs (AMD EPYC).", "r²SCAN+rVV10 single point of a molecule in our DFT code, with a search for lower electronic states (8 atoms): 18 s on 8 vCPUs (AMD EPYC).", "r²SCAN+rVV10 search for saddles and their ends in our DFT code, with the learned potential PET-MAD choosing the steps, 2 runs (166 atoms): 3,392 to 4,328 s each on 16 vCPUs (AMD EPYC, AMD EPYC 9755).", "rev-vdW-DF2 single point of a molecule in our DFT code, with a search for lower electronic states (8 atoms): 14 s on 8 vCPUs (AMD EPYC).", "RPBE single point of a molecule in our DFT code, with a search for lower electronic states (8 atoms): 9 s on 8 vCPUs (AMD EPYC).", "HSE06-D3(BJ) single point of a molecule in our DFT code, with a search for lower electronic states (8 atoms): 14 s on 8 vCPUs (AMD EPYC).", "rev-vdW-DF2 single point in our DFT code, with a search for lower electronic states (158 atoms): 143 s on 16 vCPUs (AMD EPYC).", "RPBE single point in our DFT code, with a search for lower electronic states (158 atoms): 138 s on 16 vCPUs (AMD EPYC).", "HSE06-D3(BJ) single point in our DFT code, with a search for lower electronic states (158 atoms): 40 s on one H200.", "rev-vdW-DF2 single points on 3 structures in our DFT code, with a search for lower electronic states, 2 runs (166 atoms): 894 to 1,419 s each on 16 vCPUs (AMD EPYC, AMD EPYC 9755).", "RPBE single points on 3 structures in our DFT code, with a search for lower electronic states, 2 runs (166 atoms): 727 to 1,310 s each on 16 vCPUs (AMD EPYC, AMD EPYC 9755).", "HSE06-D3(BJ) single points on 3 structures in our DFT code, with a search for lower electronic states (166 atoms): 130 s on one H200.", "r²SCAN+rVV10 force constants by finite differences in our DFT code, 6 runs (158 to 166 atoms): 803 to 5,833 s each on 16 vCPUs (AMD EPYC, AMD EPYC 9755).", "r²SCAN+rVV10 force constants by finite differences in our DFT code (8 atoms): 98 s on 8 vCPUs (AMD EPYC).", "search for paths from the adsorbed complex with the learned potential PET-MAD and D3(BJ) (166 atoms): 4,383 s on 8 vCPUs (AMD EPYC 9755).", "r²SCAN+rVV10 search for a saddle in our DFT code, with the learned potential PET-MAD choosing the steps, 2 runs (166 atoms): 762 to 1,488 s each on 16 vCPUs (AMD EPYC 9755).", "HSE06-D3(BJ) single points on 3 structures in our DFT code, with a search for lower electronic states (166 atoms): 129 s on one H100.", "single points of a molecule or a capped cluster in HSE06-D3(BJ), ωB97M-V, r²SCAN+rVV10, in a triple-zeta basis, in our DFT code, 2 runs (8 to 21 atoms): 5 to 26 s each on 8 vCPUs (AMD EPYC).", "single points of a molecule or a capped cluster in HSE06-D3(BJ), ωB97M-V, r²SCAN+rVV10, in a triple-zeta basis, in our DFT code, 3 runs (29 atoms): 37 to 59 s each on 16 vCPUs (AMD EPYC, AMD EPYC 9755)."]}